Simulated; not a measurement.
{"material": "amorphous Ti₀.₈Zr₀.₂O₂ on SiGe₃", "family": "amorphous insulators on silicon, germanium and other cubic channels", "design": {"channel": "SiGe3", "host": "Ti", "guest": "Zr", "share": 0.2, "nitrogen": 0}, "what": "one periodic stack of amorphous Ti₀.₈Zr₀.₂O₂ and SiGe₃(001), with two interfaces", "formula": "Ti32Zr8Ge64O96Si24", "method": "A stack is periodic, with two abrupt interfaces on SiGe₃(001), and has no native oxide, interlayer, hydrogen or fixed charge. The insulator has just enough extra anions to take the electrons of the faces' cut bonds. The channel is an unstrained, ordered cell of eight atoms, and not a random alloy. The insulator was melted and quenched between the faces by the learned potential PET-MAD, with every mass set to 25 u, under restraints that keep the channel whole, its back bonds free of anions, the anions apart and the film unpolarised. Then r²SCAN relaxed it for up to about eight steps at one k-point, with the channel's inner planes held, and lined up the two sides by the potentials at their atoms. The insulator's edges are medians over 6 cells of the glass alone, which PET-MAD quenched and r²SCAN relaxed. They are from PBE0 with 1/ε∞ of exact exchange, in one snapshot of PET-MAD's zero-point and 300 K vibrations. The channel's edges are HSE06's at r²SCAN's lattice, with the valence edge raised as spin–orbit coupling raises r²SCAN's. The code is our DFT code, but for the channel's lattice and spin–orbit shift and the glass's ε∞, which are VASP's.", "check_against_measurements": {"summary": "This method failed its check, against internal photoemission from one group on 12 channels and photoemission from seven groups on silicon. Between channels, a change in the insulator's conduction edge over the channel's valence edge was 0.68 eV off (root mean square), where 0.5 was allowed and predicting no change gives 0.70. A change of insulator was 0.69 eV off for electrons, against 0.64, and 0.87 for holes, against 0.92. Without silica, both were about twice as far off as predicting no change. Against internal photoemission, the conduction edges of insulators other than silica lay 0.5 eV too low on silicon, on average, and 0.5 eV too high on germanium. Barriers for holes were 0.7 eV too high on average, and Al₂O₃'s and HfO₂'s on silicon 0.9 to 2.3 eV too high. Nine of the alloy channels weren't compared, SiGe among them. The channel's gap, which the barrier for electrons subtracts, is unchecked, as are the density, the permittivity and the bonds.", "properties": {}}, "caveats": ["The potential feels no long-range field, and it sets where the ions near the interface end up, and so the interface's dipole. Melting eight pairs again in r²SCAN moved their mean barriers by up to 0.7 eV, and the standard errors leave that out.", "A stack has a gap if r²SCAN gives it over 0.3 eV at its one k-point. The others are averaged in, and the mean is unsound if they are the majority.", "By our own rule, a cell is partly crystallised if its cations' strongest Bragg peak is over half a perfect crystal's. Glassy ones have 0.15 to 0.4 of it, and some lie between.", "The hybrid's gaps of these glasses can miss those of real films by about 2 eV either way. Silica's is 9.9 eV against a measured 8.9 (Afanas'ev and Stesmans, 2000)."], "this_stack": {"electron_barrier_ev": 0.615, "hole_barrier_ev": 3.349, "r2scan_gap_at_one_k_point_ev": 0.024}, "mean_of_all_stacks": {"electron_barrier_ev": 0.874, "hole_barrier_ev": 3.089, "percent_with_a_gap": 90.0}, "partly_crystallised": false, "strongest_bragg_peak_of_the_cations": 0.195, "mean_atom_of_the_channel_faces": {"bonds_to_insulator_anions": 2.125, "bonds_to_insulator_cations": 0.062, "bonds_along_the_face": 0.0, "share_with_under_four_bonds": 0.062}, "largest_force_left_ev_angstrom": 0.254, "quench_ps": 14.1, "structure_from_learned_potential": {"lattice_angstrom": [[11.229, 0.0, 0.0], [0.0, 11.229, 0.0], [0.0, 0.0, 31.269]], "sites_fractional": [["Ge", 0.9991, 0.9678, 0.4507], ["Ge", 0.2765, 0.2672, 0.4461], ["Ge", 0.9852, 0.4811, 0.464], ["Ge", 0.2822, 0.771, 0.455], ["Ge", 0.4995, 0.9784, 0.4569], ["Ge", 0.7647, 0.272, 0.4407], ["Ge", 0.4978, 0.4663, 0.4493], ["Ge", 0.778, 0.7684, 0.4448], ["Ge", 0.3759, 0.1112, 0.4029], ["Ge", 0.3847, 0.6241, 0.409], ["Ge", 0.8904, 0.1206, 0.4061], ["Ge", 0.8832, 0.6129, 0.4053], ["Si", 0.1297, 0.3879, 0.4077], ["Si", 0.1366, 0.8656, 0.4044], ["Si", 0.6238, 0.3725, 0.3963], ["Si", 0.6313, 0.8816, 0.4039], ["Si", 0.2453, 0.9964, 0.359], ["Si", 0.2517, 0.5056, 0.3621], ["Si", 0.7528, 0.0051, 0.3607], ["Si", 0.7506, 0.5025, 0.3588], ["Ge", 0.0095, 0.258, 0.3616], ["Ge", 0.0026, 0.7467, 0.3607], ["Ge", 0.4952, 0.2428, 0.3579], ["Ge", 0.5049, 0.7524, 0.3614], ["Ge", 0.1264, 0.1236, 0.3142], ["Ge", 0.3736, 0.3764, 0.3142], ["Ge", 0.1264, 0.6236, 0.3142], ["Ge", 0.3736, 0.8764, 0.3142], ["Ge", 0.6264, 0.1236, 0.3142], ["Ge", 0.8736, 0.3764, 0.3142], ["Ge", 0.6264, 0.6236, 0.3142], ["Ge", 0.8736, 0.8764, 0.3142], ["Ge", 0.0014, 0.9986, 0.2683], ["Ge", 0.2486, 0.2514, 0.2683], ["Ge", 0.0014, 0.4986, 0.2683], ["Ge", 0.2486, 0.7514, 0.2683], ["Ge", 0.5014, 0.9986, 0.2683], ["Ge", 0.7486, 0.2514, 0.2683], ["Ge", 0.5014, 0.4986, 0.2683], ["Ge", 0.7486, 0.7514, 0.2683], ["Ge", 0.3736, 0.1236, 0.2234], ["Ge", 0.3736, 0.6236, 0.2234], ["Ge", 0.8736, 0.1236, 0.2234], ["Ge", 0.8736, 0.6236, 0.2234], ["Si", 0.1264, 0.3764, 0.2234], ["Si", 0.1264, 0.8764, 0.2234], ["Si", 0.6264, 0.3764, 0.2234], ["Si", 0.6264, 0.8764, 0.2234], ["Si", 0.2486, 0.9986, 0.1796], ["Si", 0.2486, 0.4986, 0.1796], ["Si", 0.7486, 0.9986, 0.1796], ["Si", 0.7486, 0.4986, 0.1796], ["Ge", 0.0014, 0.2514, 0.1796], ["Ge", 0.0014, 0.7514, 0.1796], ["Ge", 0.5014, 0.2514, 0.1796], ["Ge", 0.5014, 0.7514, 0.1796], ["Ge", 0.1264, 0.1236, 0.1347], ["Ge", 0.3736, 0.3764, 0.1347], ["Ge", 0.1264, 0.6236, 0.1347], ["Ge", 0.3736, 0.8764, 0.1347], ["Ge", 0.6264, 0.1236, 0.1347], ["Ge", 0.8736, 0.3764, 0.1347], ["Ge", 0.6264, 0.6236, 0.1347], ["Ge", 0.8736, 0.8764, 0.1347], ["Ge", 0.0006, 0.0, 0.089], ["Ge", 0.2462, 0.2516, 0.09], ["Ge", 0.0004, 0.4998, 0.0871], ["Ge", 0.2499, 0.7501, 0.0884], ["Ge", 0.503, 0.9982, 0.0882], ["Ge", 0.7531, 0.2503, 0.0849], ["Ge", 0.5089, 0.4934, 0.0906], ["Ge", 0.7545, 0.747, 0.0877], ["Ge", 0.3651, 0.1187, 0.0472], ["Ge", 0.3778, 0.6136, 0.0488], ["Ge", 0.8853, 0.1254, 0.0401], ["Ge", 0.8629, 0.6084, 0.039], ["Si", 0.1232, 0.3697, 0.0442], ["Si", 0.1256, 0.8776, 0.0452], ["Si", 0.631, 0.3833, 0.0406], ["Si", 0.6345, 0.8807, 0.0443], ["Si", 0.2336, 0.0109, 0.0008], ["Si", 0.268, 0.4767, 0.0055], ["Si", 0.7795, 0.9774, 0.9991], ["Si", 0.6699, 0.5048, 0.9776], ["Ge", 0.0285, 0.2324, 0.9888], ["Ge", 0.9827, 0.7671, 0.0009], ["Ge", 0.4695, 0.2715, 0.0076], ["Ge", 0.5247, 0.7249, 0.0074], ["Ti", 0.8796, 0.2867, 0.8135], ["Ti", 0.886, 0.0973, 0.6862], ["O", 0.4965, 0.7469, 0.8777], ["O", 0.0799, 0.3225, 0.6861], ["O", 0.834, 0.4021, 0.4686], ["O", 0.1414, 0.1102, 0.984], ["Ti", 0.5553, 0.9606, 0.6127], ["Ti", 0.8308, 0.0983, 0.5847], ["O", 0.18, 0.9113, 0.8116], ["Ti", 0.9072, 0.7408, 0.8322], ["Ti", 0.3953, 0.8603, 0.923], ["O", 0.9602, 0.6141, 0.6974], ["Ti", 0.3283, 0.1173, 0.6071], ["Ti", 0.6342, 0.8082, 0.5327], ["O", 0.0657, 0.9928, 0.5013], ["O", 0.4419, 0.4492, 0.8577], ["O", 0.3743, 0.6728, 0.7138], ["O", 0.6605, 0.3129, 0.5657], ["O", 0.4423, 0.494, 0.6625], ["Zr", 0.7668, 0.9618, 0.7901], ["O", 0.9758, 0.3765, 0.7693], ["O", 0.6044, 0.6133, 0.711], ["Zr", 0.0578, 0.0019, 0.7788], ["Ti", 0.7171, 0.399, 0.5192], ["Ti", 0.0783, 0.9708, 0.5588], ["O", 0.1714, 0.0978, 0.576], ["O", 0.2907, 0.2429, 0.638], ["O", 0.593, 0.477, 0.4961], ["Ti", 0.6243, 0.1801, 0.8218], ["O", 0.0403, 0.3885, 0.5061], ["Zr", 0.4695, 0.5801, 0.9047], ["Ti", 0.4178, 0.312, 0.7536], ["O", 0.7749, 0.7622, 0.67], ["O", 0.4516, 0.7284, 0.9555], ["O", 0.0674, 0.7169, 0.8548], ["O", 0.3751, 0.8906, 0.4748], ["O", 0.4951, 0.9811, 0.9103], ["O", 0.4018, 0.1772, 0.7159], ["O", 0.3458, 0.6702, 0.6077], ["Ti", 0.1383, 0.6239, 0.9217], ["O", 0.7138, 0.8332, 0.7451], ["Ti", 0.0607, 0.6669, 0.6569], ["O", 0.715, 0.0367, 0.958], ["O", 0.4143, 0.1793, 0.5629], ["O", 0.5956, 0.9532, 0.5073], ["O", 0.4907, 0.1275, 0.4758], ["Ti", 0.3245, 0.6132, 0.6615], ["Ti", 0.0735, 0.4146, 0.6356], ["O", 0.1962, 0.3875, 0.8225], ["O", 0.2807, 0.581, 0.8852], ["O", 0.8444, 0.196, 0.6284], ["O", 0.5517, 0.3412, 0.7214], ["Ti", 0.839, 0.829, 0.6199], ["O", 0.6647, 0.0719, 0.5778], ["O", 0.6423, 0.3008, 0.6538], ["O", 0.0199, 0.1942, 0.8142], ["Ti", 0.5537, 0.1827, 0.6872], ["O", 0.853, 0.2396, 0.713], ["O", 0.0395, 0.0775, 0.674], ["O", 0.6595, 0.6442, 0.9931], ["O", 0.0347, 0.5757, 0.6051], ["O", 0.9311, 0.9124, 0.8167], ["O", 0.8854, 0.3602, 0.864], ["O", 0.875, 0.8774, 0.9839], ["O", 0.652, 0.0716, 0.7101], ["Zr", 0.0874, 0.2443, 0.5357], ["O", 0.4995, 0.7619, 0.7909], ["O", 0.7933, 0.9805, 0.6521], ["O", 0.6404, 0.5917, 0.7899], ["O", 0.6295, 0.1829, 0.8789], ["Ti", 0.122, 0.2999, 0.781], ["O", 0.8622, 0.7202, 0.577], ["O", 0.2224, 0.5609, 0.9669], ["O", 0.6769, 0.8495, 0.5902], ["Ti", 0.584, 0.4603, 0.8194], ["O", 0.0559, 0.7352, 0.9516], ["O", 0.9719, 0.6055, 0.5016], ["O", 0.6881, 0.5063, 0.6327], ["O", 0.4949, 0.1023, 0.6397], ["O", 0.9234, 0.9576, 0.5841], ["Ti", 0.3024, 0.5068, 0.8304], ["O", 0.034, 0.5072, 0.9153], ["Ti", 0.5921, 0.1003, 0.9266], ["Ti", 0.5917, 0.4673, 0.679], ["Ti", 0.1357, 0.9122, 0.673], ["Ti", 0.7523, 0.3682, 0.6167], ["O", 0.3132, 0.937, 0.967], ["Ti", 0.912, 0.384, 0.7085], ["Zr", 0.5653, 0.1579, 0.5325], ["O", 0.3858, 0.3681, 0.4683], ["O", 0.793, 0.1453, 0.8086], ["Zr", 0.7924, 0.6525, 0.7259], ["O", 0.55, 0.4841, 0.9495], ["O", 0.8893, 0.0126, 0.7397], ["O", 0.555, 0.8798, 0.6643], ["O", 0.1695, 0.854, 0.575], ["O", 0.1147, 0.9085, 0.7282], ["O", 0.2689, 0.8199, 0.8908], ["O", 0.1985, 0.7563, 0.6682], ["Ti", 0.8792, 0.4906, 0.8996], ["O", 0.6959, 0.2439, 0.4919], ["O", 0.856, 0.6255, 0.8711], ["Zr", 0.2119, 0.1878, 0.6931], ["O", 0.499, 0.7347, 0.5374], ["O", 0.8891, 0.6789, 0.781], ["O", 0.6062, 0.0267, 0.807], ["O", 0.6986, 0.3479, 0.8118], ["O", 0.8242, 0.4652, 0.5602], ["O", 0.4814, 0.255, 0.8022], ["Zr", 0.333, 0.7765, 0.5587], ["Ti", 0.6876, 0.9062, 0.6931], ["O", 0.7867, 0.4782, 0.9489], ["O", 0.8781, 0.877, 0.4664], ["O", 0.1512, 0.1444, 0.7543], ["O", 0.2489, 0.7135, 0.5056], ["O", 0.1801, 0.5307, 0.662], ["O", 0.1131, 0.3385, 0.5897], ["O", 0.3567, 0.3726, 0.9883], ["O", 0.2061, 0.2077, 0.491], ["O", 0.5167, 0.2042, 0.9596], ["O", 0.6206, 0.5657, 0.8661], ["O", 0.7151, 0.7199, 0.4936], ["O", 0.2757, 0.6503, 0.8048], ["O", 0.996, 0.8222, 0.6472], ["O", 0.4371, 0.4856, 0.7794], ["Ti", 0.6045, 0.7205, 0.8335], ["O", 0.9056, 0.4092, 0.6462], ["Ti", 0.9327, 0.5885, 0.5577], ["O", 0.7381, 0.814, 0.834], ["Ti", 0.4832, 0.6398, 0.7532], ["O", 0.2547, 0.3353, 0.7427], ["O", 0.9214, 0.1691, 0.5443], ["Ti", 0.2111, 0.7743, 0.838], ["O", 0.2546, 0.0227, 0.66], ["O", 0.4177, 0.935, 0.5861], ["O", 0.7803, 0.4719, 0.7193]]}, "structure_after_r2scan": {"lattice_angstrom": [[11.229, 0.0, 0.0], [0.0, 11.229, 0.0], [0.0, 0.0, 31.269]], "sites_fractional": [["Ge", 0.9848, 0.9765, 0.4507], ["Ge", 0.2739, 0.2639, 0.4476], ["Ge", 0.9739, 0.4859, 0.4573], ["Ge", 0.2769, 0.7663, 0.4521], ["Ge", 0.5092, 0.9583, 0.4611], ["Ge", 0.7513, 0.2809, 0.4397], ["Ge", 0.4871, 0.4646, 0.4449], ["Ge", 0.7785, 0.7595, 0.4494], ["Ge", 0.3771, 0.1108, 0.4048], ["Ge", 0.3754, 0.6208, 0.4062], ["Ge", 0.8793, 0.1267, 0.4071], ["Ge", 0.8784, 0.6189, 0.4019], ["Si", 0.1326, 0.3906, 0.4069], ["Si", 0.1325, 0.8748, 0.4068], ["Si", 0.6176, 0.3755, 0.3933], ["Si", 0.633, 0.8724, 0.4045], ["Si", 0.2476, 0.9986, 0.3599], ["Si", 0.2499, 0.5018, 0.3595], ["Si", 0.75, 0.0028, 0.3611], ["Si", 0.7497, 0.5024, 0.3571], ["Ge", 0.0091, 0.2576, 0.3622], ["Ge", 0.006, 0.7514, 0.3607], ["Ge", 0.4915, 0.2398, 0.3573], ["Ge", 0.5045, 0.7494, 0.3608], ["Ge", 0.1264, 0.1236, 0.3142], ["Ge", 0.3736, 0.3764, 0.3142], ["Ge", 0.1264, 0.6236, 0.3142], ["Ge", 0.3736, 0.8764, 0.3142], ["Ge", 0.6264, 0.1236, 0.3142], ["Ge", 0.8736, 0.3764, 0.3142], ["Ge", 0.6264, 0.6236, 0.3142], ["Ge", 0.8736, 0.8764, 0.3142], ["Ge", 0.0014, 0.9986, 0.2683], ["Ge", 0.2486, 0.2514, 0.2683], ["Ge", 0.0014, 0.4986, 0.2683], ["Ge", 0.2486, 0.7514, 0.2683], ["Ge", 0.5014, 0.9986, 0.2683], ["Ge", 0.7486, 0.2514, 0.2683], ["Ge", 0.5014, 0.4986, 0.2683], ["Ge", 0.7486, 0.7514, 0.2683], ["Ge", 0.3736, 0.1236, 0.2234], ["Ge", 0.3736, 0.6236, 0.2234], ["Ge", 0.8736, 0.1236, 0.2234], ["Ge", 0.8736, 0.6236, 0.2234], ["Si", 0.1264, 0.3764, 0.2234], ["Si", 0.1264, 0.8764, 0.2234], ["Si", 0.6264, 0.3764, 0.2234], ["Si", 0.6264, 0.8764, 0.2234], ["Si", 0.2486, 0.9986, 0.1796], ["Si", 0.2486, 0.4986, 0.1796], ["Si", 0.7486, 0.9986, 0.1796], ["Si", 0.7486, 0.4986, 0.1796], ["Ge", 0.0014, 0.2514, 0.1796], ["Ge", 0.0014, 0.7514, 0.1796], ["Ge", 0.5014, 0.2514, 0.1796], ["Ge", 0.5014, 0.7514, 0.1796], ["Ge", 0.1264, 0.1236, 0.1347], ["Ge", 0.3736, 0.3764, 0.1347], ["Ge", 0.1264, 0.6236, 0.1347], ["Ge", 0.3736, 0.8764, 0.1347], ["Ge", 0.6264, 0.1236, 0.1347], ["Ge", 0.8736, 0.3764, 0.1347], ["Ge", 0.6264, 0.6236, 0.1347], ["Ge", 0.8736, 0.8764, 0.1347], ["Ge", 0.9983, 0.0016, 0.0894], ["Ge", 0.2489, 0.2475, 0.0915], ["Ge", 0.9968, 0.5031, 0.088], ["Ge", 0.2467, 0.7515, 0.0888], ["Ge", 0.5029, 0.9971, 0.089], ["Ge", 0.7489, 0.2548, 0.0846], ["Ge", 0.504, 0.4981, 0.0894], ["Ge", 0.7526, 0.7455, 0.0863], ["Ge", 0.3641, 0.1136, 0.0473], ["Ge", 0.3662, 0.6136, 0.0464], ["Ge", 0.8746, 0.122, 0.0408], ["Ge", 0.8553, 0.6004, 0.0372], ["Si", 0.1168, 0.3638, 0.049], ["Si", 0.1212, 0.8783, 0.0454], ["Si", 0.6264, 0.3889, 0.0384], ["Si", 0.627, 0.8784, 0.0426], ["Si", 0.2245, 0.0146, 0.002], ["Si", 0.2597, 0.4607, 0.0087], ["Si", 0.7716, 0.975, 0.9976], ["Si", 0.6448, 0.5114, 0.9743], ["Ge", 0.0221, 0.2319, 0.9951], ["Ge", 0.9753, 0.7668, 0.0044], ["Ge", 0.4693, 0.2663, 0.0095], ["Ge", 0.5061, 0.7307, 0.0046], ["Ti", 0.8369, 0.3108, 0.8066], ["Ti", 0.849, 0.1244, 0.6807], ["O", 0.4663, 0.7552, 0.875], ["O", 0.0446, 0.3559, 0.678], ["O", 0.8118, 0.4218, 0.463], ["O", 0.134, 0.1158, 0.9849], ["Ti", 0.5216, 0.9961, 0.6021], ["Ti", 0.7852, 0.1251, 0.5753], ["O", 0.143, 0.9527, 0.807], ["Ti", 0.8668, 0.7679, 0.8261], ["Ti", 0.3749, 0.8732, 0.9197], ["O", 0.929, 0.65, 0.6887], ["Ti", 0.2895, 0.1449, 0.6047], ["Ti", 0.6461, 0.7879, 0.5373], ["O", 0.0334, 0.0351, 0.5014], ["O", 0.3978, 0.4717, 0.8541], ["O", 0.3389, 0.6939, 0.7098], ["O", 0.6262, 0.3552, 0.5597], ["O", 0.4066, 0.5207, 0.6554], ["Zr", 0.7205, 0.9833, 0.7835], ["O", 0.9393, 0.3972, 0.7636], ["O", 0.5709, 0.6372, 0.7064], ["Zr", 0.0144, 0.0318, 0.7758], ["Ti", 0.6982, 0.4315, 0.5119], ["Ti", 0.0496, 0.9773, 0.5569], ["O", 0.1334, 0.1059, 0.5756], ["O", 0.2447, 0.2718, 0.6332], ["O", 0.5716, 0.5082, 0.4908], ["Ti", 0.5891, 0.2005, 0.819], ["O", 0.015, 0.3593, 0.4876], ["Zr", 0.4404, 0.5909, 0.9035], ["Ti", 0.3789, 0.3417, 0.7497], ["O", 0.7434, 0.7949, 0.6641], ["O", 0.4252, 0.7363, 0.9527], ["O", 0.0226, 0.7643, 0.8466], ["O", 0.3785, 0.8747, 0.4766], ["O", 0.4887, 0.9839, 0.9106], ["O", 0.3621, 0.2092, 0.7112], ["O", 0.3201, 0.7053, 0.6048], ["Ti", 0.1192, 0.6079, 0.9277], ["O", 0.6694, 0.8591, 0.7378], ["Ti", 0.029, 0.6943, 0.6481], ["O", 0.7138, 0.0365, 0.9551], ["O", 0.3644, 0.2167, 0.561], ["O", 0.622, 0.9014, 0.4989], ["O", 0.4898, 0.0944, 0.4879], ["Ti", 0.29, 0.6416, 0.6561], ["Ti", 0.0352, 0.4391, 0.6248], ["O", 0.1526, 0.4213, 0.8191], ["O", 0.245, 0.6049, 0.8863], ["O", 0.7992, 0.2242, 0.6196], ["O", 0.5107, 0.3737, 0.7168], ["Ti", 0.8079, 0.8638, 0.6146], ["O", 0.6133, 0.1142, 0.5673], ["O", 0.6016, 0.329, 0.6484], ["O", 0.9793, 0.2167, 0.8096], ["Ti", 0.5116, 0.2126, 0.6813], ["O", 0.8139, 0.2696, 0.7055], ["O", 0.0029, 0.1067, 0.6693], ["O", 0.6384, 0.6517, 0.9883], ["O", 0.9896, 0.6041, 0.5962], ["O", 0.8843, 0.9411, 0.8101], ["O", 0.8507, 0.3847, 0.8563], ["O", 0.8701, 0.876, 0.9839], ["O", 0.607, 0.1005, 0.7033], ["Zr", 0.0558, 0.2394, 0.5283], ["O", 0.4642, 0.7791, 0.788], ["O", 0.7574, 0.0123, 0.6469], ["O", 0.5964, 0.6041, 0.7863], ["O", 0.6056, 0.1913, 0.8757], ["Ti", 0.0823, 0.3238, 0.779], ["O", 0.8127, 0.7505, 0.5714], ["O", 0.2004, 0.5252, 0.9671], ["O", 0.6541, 0.8934, 0.5864], ["Ti", 0.5394, 0.4732, 0.8158], ["O", 0.0568, 0.7316, 0.9554], ["O", 0.9805, 0.5945, 0.4998], ["O", 0.6556, 0.5333, 0.6277], ["O", 0.4515, 0.129, 0.6342], ["O", 0.8863, 0.9875, 0.5772], ["Ti", 0.2602, 0.5382, 0.8284], ["O", 0.9967, 0.5194, 0.9099], ["Ti", 0.588, 0.1031, 0.925], ["Ti", 0.5546, 0.4949, 0.6726], ["Ti", 0.101, 0.9391, 0.6708], ["Ti", 0.7164, 0.3921, 0.6108], ["O", 0.2979, 0.946, 0.9648], ["Ti", 0.8809, 0.4096, 0.7012], ["Zr", 0.5107, 0.2247, 0.5268], ["O", 0.405, 0.3441, 0.4715], ["O", 0.7529, 0.1661, 0.8025], ["Zr", 0.7605, 0.6828, 0.7183], ["O", 0.5212, 0.4933, 0.9472], ["O", 0.8429, 0.0411, 0.7326], ["O", 0.5203, 0.911, 0.6545], ["O", 0.1473, 0.8591, 0.561], ["O", 0.0648, 0.9323, 0.7247], ["O", 0.2513, 0.8611, 0.8829], ["O", 0.1631, 0.782, 0.6646], ["Ti", 0.8435, 0.513, 0.8929], ["O", 0.665, 0.2735, 0.4881], ["O", 0.8185, 0.6491, 0.8642], ["Zr", 0.172, 0.2189, 0.6897], ["O", 0.5013, 0.7332, 0.544], ["O", 0.8502, 0.7076, 0.7738], ["O", 0.5627, 0.0522, 0.8007], ["O", 0.6624, 0.3672, 0.8073], ["O", 0.8035, 0.4874, 0.555], ["O", 0.45, 0.2912, 0.7988], ["Zr", 0.3272, 0.7916, 0.5507], ["Ti", 0.647, 0.9358, 0.6857], ["O", 0.755, 0.4882, 0.9415], ["O", 0.885, 0.8652, 0.4692], ["O", 0.1071, 0.1722, 0.749], ["O", 0.2469, 0.7032, 0.5021], ["O", 0.1457, 0.5581, 0.6496], ["O", 0.0633, 0.3551, 0.5791], ["O", 0.3503, 0.3602, 0.9912], ["O", 0.2039, 0.2111, 0.4931], ["O", 0.5168, 0.2018, 0.9601], ["O", 0.5869, 0.5717, 0.8627], ["O", 0.743, 0.6842, 0.4986], ["O", 0.2333, 0.6837, 0.8058], ["O", 0.971, 0.8548, 0.6368], ["O", 0.3888, 0.5126, 0.7758], ["Ti", 0.5698, 0.7313, 0.8298], ["O", 0.8706, 0.4357, 0.6393], ["Ti", 0.8939, 0.6194, 0.5478], ["O", 0.6953, 0.8352, 0.8275], ["Ti", 0.4491, 0.6607, 0.749], ["O", 0.2133, 0.3599, 0.7393], ["O", 0.8736, 0.1976, 0.5368], ["Ti", 0.1711, 0.8157, 0.835], ["O", 0.219, 0.0497, 0.6594], ["O", 0.3865, 0.9608, 0.5761], ["O", 0.7542, 0.503, 0.713]]}, "definitions": "The barrier for holes is the channel's valence edge less the insulator's, and that for electrons is the insulator's conduction edge less the channel's. By our own rule, the glass's valence edge passes over one filled level for every 20 anions, which in oxides usually puts it 0.2 to 0.7 eV under the highest, and with nitrogen can put it further. Its conduction edge passes over up to as many empty levels that are spread over fewer than ten atoms.", "run_times": ["r²SCAN and HSE06 on the channel's crystal in our DFT code (8 atoms): 227 s on 16 vCPUs (AMD EPYC).", "melt, quench and vibrations of the glass with PET-MAD, 6 runs (105 atoms): 916 to 2,461 s each on 4 vCPUs (AMD EPYC, Intel Xeon).", "r²SCAN relaxation of the glass in our DFT code, 6 runs (105 atoms): 199 to 940 s each on 16 vCPUs (AMD EPYC, Intel Xeon).", "levels of the glass in our DFT code, once with HSE06 and twice with dielectric-dependent PBE0, 6 runs (105 atoms): 274 to 733 s each on 16 vCPUs (AMD EPYC, Intel Xeon).", "melt and quench of the insulator on the channel with PET-MAD, 10 runs (224 atoms): 1,045 to 4,092 s each on 16 vCPUs (AMD EPYC).", "r²SCAN relaxation of the stack in our DFT code, 10 runs (224 atoms): 155 to 643 s each on 16 vCPUs (AMD EPYC, Intel Xeon)."]}